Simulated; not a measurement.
{"formula": "Zr5Pb3Se", "space_group": "P6_3/mcm", "property": "electric field gradients and quadrupole couplings", "method": {"name": "r²SCAN", "program": "dft", "known_error": "In our tests on 74 crystals, 83 quadrupole couplings of various elements lay typically 10% from the measured ones, and within 25% four times in five, though small ones can be far off."}, "notes": ["The gradients are for atoms at rest. Vzz is the tensor's principal value of largest size. A coupling is the size of eQVzz/h, for the isotope's tabulated quadrupole moment Q (Stone, IAEA, INDC(NDS)-0833, 2021). A site's number counts its element's sites in the structure's order.", "Spin–orbit coupling is left out, which can move the gradients at and beside Pb. In our tests it moved some heavy elements' by next to nothing, and Bi's in Bi₂Se₃ by over half.", "We haven't compared a gradient at Pb with measurement, so the known error doesn't cover it."], "caution": "Some of these results are doubtful; see the notes after them.", "values": {"sites": {"Zr1": {"Vzz_1e21_V_per_m2": -3.09, "asymmetry": 0.0, "Vzz_axis": "along c (towards a neighbouring Zr)", "isotope": "91Zr", "quadrupole_coupling_size_MHz": 13.2, "highest_NQR_line_MHz": 3.95}, "Zr2": {"Vzz_1e21_V_per_m2": 4.26, "asymmetry": 0.85, "Vzz_axis": "along c", "isotope": "91Zr", "quadrupole_coupling_size_MHz": 18.1, "highest_NQR_line_MHz": 4.92}, "Pb": {"Vzz_1e21_V_per_m2": 25.6, "asymmetry": 0.53}, "Se": {"Vzz_1e21_V_per_m2": -6.98, "asymmetry": 0.0}}}, "structure": {"cell": {"a": 8.714, "c": 6.119}, "sites": [["Zr", "4d", "1/3", "2/3", 0], ["Zr", "6g", 0.261, 0, 0.25], ["Pb", "6g", 0.605, 0, 0.25], ["Se", "2b", 0, 0, 0]], "relaxed_in": "r²SCAN", "starting_structure": "a calculated one from the Open Quantum Materials Database"}, "ground_state": {"method": "r²SCAN", "program": "dft", "energy_above_hull_meV_per_atom": 0, "magnetic_order": "none"}, "notes_on_the_results": {"notes": ["At Pb and Se, a coarser mesh of k-points may change the gradient by up to a quarter, or by 0.04 × 10²¹ V/m² where it is small.", "Where the asymmetry is near 1, Vzz's sign and axis say little."]}, "run_times": {"this_property": ["r²SCAN single point with electric field gradients, 2 runs (18 atoms): 13 s (288 k-points) and 21 s (704 k-points) on 16 vCPUs (AMD EPYC)."]}}